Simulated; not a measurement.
{"formula": "YOF", "space_group": "P4/nmm", "property": "Seebeck coefficient against doping and temperature", "of": {"carriers": "electrons"}, "method": {"name": "Boltzmann equation at a constant relaxation time, on HSE06's bands with spin–orbit coupling, as our own script fitted them to its levels and r²SCAN's", "program": "The DFT code and BoltzTraP2 26.3.1"}, "notes": ["BoltzTraP2 interpolated the bands from 269 k-points that symmetry leaves distinct, and misses further points near the edges by about 1 meV.", "Each mass is that of one parabolic band with as many electrons and the same conductivity or Seebeck coefficient.", "The values without an axis are for grains of all orientations side by side.", "While one sign of carrier conducts, the coefficient depends on how the relaxation time changes with energy, and not on its length. The second set of values has scattering in proportion to the density of states, which in doped crystals missed measurements by more, nearly always falling short, and sometimes had the wrong sign.", "Doping only moves the Fermi level in the static crystal's bands, which is crude at 10²¹ per cm³. Phonon drag and polarons are left out, and whether the crystal can be so doped or so heated isn't calculated.", "The remaining notes are on the crystal's structure and ground state.", "A real form can lie above another if it is made at high pressure or temperature. DFT can also misrank two forms, as r²SCAN puts rutile above anatase, and hcp Co above bcc.", "The gap in r²SCAN is typically 20 to 30% too narrow, by our tests."], "caution": "Some of these results are doubtful; see the notes after them.", "structure": {"origin_choice": 2, "cell": {"a": 3.833, "c": 5.45}, "sites": [["Y", "2c", 0.25, 0.25, 0.2113], ["O", "2a", 0.75, 0.25, 0], ["F", "2b", 0.75, 0.25, 0.5]], "relaxed_in": "r²SCAN", "starting_structure": "a calculated one from the Materials Project"}, "values": {"net_doping_per_cm3": [1e+18, 1e+19, 1e+20, 1e+21], "seebeck_coefficient_microvolt_per_K": {"300 K": [-416, -225, -92, -79], "600 K": [-568, -375, -219, -144], "900 K": [-705, -509, -327, -192]}, "seebeck_coefficient_with_scattering_by_density_of_states_microvolt_per_K": {"300 K": [-361, -175, -19, 23], "600 K": [-460, -264, -84, 31], "900 K": [-546, -348, -158, -10]}, "seebeck_coefficient_by_axis_microvolt_per_K": {"a": {"300 K": [-415, -224, -92, -84], "600 K": [-571, -378, -223, -153], "900 K": [-713, -516, -335, -200]}, "c": {"300 K": [-416, -225, -94, -65], "600 K": [-562, -368, -208, -117], "900 K": [-682, -486, -302, -164]}}, "conductivity_over_relaxation_time_1e18_per_ohm_m_s": {"300 K": [0.052, 0.51, 4.5, 24], "600 K": [0.04, 0.39, 3.4, 22], "900 K": [0.027, 0.26, 2.5, 19]}, "conductivity_over_relaxation_time_by_axis_1e18_per_ohm_m_s": {"a": {"300 K": [0.057, 0.56, 5.0, 26], "600 K": [0.044, 0.43, 3.7, 25], "900 K": [0.03, 0.3, 2.8, 22]}, "c": {"300 K": [0.042, 0.41, 3.7, 19], "600 K": [0.032, 0.31, 2.7, 16], "900 K": [0.02, 0.2, 1.8, 13]}}, "fermi_level_above_the_conduction_band_bottom_eV": {"300 K": [-0.06, 0.01, 0.13, 0.27], "600 K": [-0.19, -0.07, 0.07, 0.24], "900 K": [-0.38, -0.2, -0.02, 0.19]}, "conductivity_mass_in_electron_masses": {"300 K": [0.55, 0.55, 0.62, 1.2], "600 K": [0.71, 0.72, 0.83, 1.3], "900 K": [1.1, 1.1, 1.1, 1.5]}, "seebeck_mass_in_electron_masses": {"300 K": [0.55, 0.55, 0.71, 2.8], "600 K": [0.89, 0.92, 1.2, 2.9], "900 K": [1.7, 1.7, 1.9, 3.0]}, "highest_power_factor_over_relaxation_time_1e10_W_per_m_K2_s": {"300 K": 15, "600 K": 45, "900 K": 71}, "doping_at_that_power_factor_per_cm3": {"300 K": 1e+21, "600 K": 1e+21, "900 K": 1e+21}, "seebeck_coefficient_at_that_power_factor_microvolt_per_K": {"300 K": -79, "600 K": -144, "900 K": -192}, "with_a_coefficient_of_at_least_100_microvolt_per_K": {"highest_power_factor_over_relaxation_time_1e10_W_per_m_K2_s": {"300 K": 3.5}, "doping_at_that_power_factor_per_cm3": {"300 K": 7e+19}, "seebeck_coefficient_at_that_power_factor_microvolt_per_K": {"300 K": -100}}, "gap_of_these_bands_eV": 6.64}, "ground_state": {"method": "r²SCAN", "program": "dft", "energy_above_hull_meV_per_atom": 17, "magnetic_order": "none"}, "notes_on_the_results": {"notes": ["The bands are r²SCAN's, corrected by a fit to HSE06's own levels at 63 k-points. Near the edges the fit misses a point that is left out of it by about 2 meV, on average.", "The bands have a gap of 6.64 eV, against a gap of 5.59 eV in r²SCAN with spin–orbit coupling.", "Within 0.3 eV of their bottom, the conduction bands have minima at Γ (one valley) and at M (one valley, shared by 2 bands, 0.18 eV higher). Valleys with a barrier of under 15 meV between them count as one.", "The highest power factor is sought among the dopings of 10¹⁷ to 10²¹ per cm³ that give the coefficient the carriers' own sign, and leave the Fermi level within 0.5 eV of the gap. At 300, 600 and 900 K it is still rising at one of those limits. At 300 K its coefficient is under 100 μV/K in size, so the carriers' own conduction of heat would leave a poor thermoelectric.", "The remaining notes are on the crystal's structure and ground state.", "The crystal lies 17 meV per atom above another structure of this formula, a measured one (COD 2106385) in space group R-3m."], "on_the_method": {"known_error": "In our only tests with gaps over 1 eV in r²SCAN, on three oxides and TiCoSb, whose gaps reach 2.2 eV, it fell short of all 14 measured coefficients, typically by a third."}}, "run_times": {"this_property": ["r²SCAN+SOC single point with band energies, 4 runs (6 atoms, 108 k-points): from 6 s (bands at 19 k-points) to 11 s (bands at 60 k-points) on 4 vCPUs (AMD EPYC), summing to 32 s.", "r²SCAN+SOC single point with band energies (6 atoms, 108 k-points, bands at 234 k-points): 10 s on 16 vCPUs (AMD EPYC).", "Gaussian-process model of a hybrid's correction to the bands, 3 runs: 1 to 2 s each on 4 vCPUs (AMD EPYC), summing to 5 s.", "HSE06+SOC single point with band energies, 2 runs (6 atoms, 64 k-points, light settings): 28 s (bands at 20 k-points) and 29 s (bands at 28 k-points) on 16 vCPUs (AMD EPYC).", "BoltzTraP2, band interpolation and Boltzmann transport (6 atoms, 7 bands, 269 irreducible k-points): 7 s on 4 vCPUs (AMD EPYC).", "BoltzTraP2, band interpolation and search for valleys (6 atoms, 7 bands, 269 irreducible k-points): 4 s on 4 vCPUs (AMD EPYC).", "Together these used 21 vCPU-minutes."]}}